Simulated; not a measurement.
{"formula": "HfTiNb", "space_group": "P-3m1", "property": "relaxed structure and formation energy", "method": {"name": "r²SCAN", "program": "dft", "known_error": "On alloys and other crystals with few anions or none in our tests, it missed measured formation enthalpies by 0.05 eV per atom and volumes by 1.5% on average. Its competing phases and elements may have used any of our builds. Put on one zero, their energies agreed within 0.13 meV per atom in nine of ten, but about one magnetic run in fifty ended in another state."}, "notes": ["A learned potential took the relaxation's first steps, and DFT finished it. No distortion of lower symmetry was looked for, except any that an order of spins or orbitals brings, so the crystal may be unstable against one.", "The values with spin–orbit coupling rest on a further run, with no atom moved. All the others leave it out.", "The hull is built from a list of measured and predicted phases of these elements, in the same method. Most of those were relaxed by a learned potential and then loosely by DFT, which in a few left the potential's cell as it was.", "In our tests the cohesive energies of 22 transition metals missed by 0.4 eV per atom on average, and a compound carries its elements' errors in proportion.", "The states at the Fermi level are averaged over about 0.1 eV.", "A label such as Hf1 counts that element's sites, in the structure's order.", "The formation energy is relative to hcp Hf, ω-Ti (lower in r²SCAN than its usual form) and bcc Nb.", "Our list of phases has no other structure of this formula, so none was compared."], "structure": {"cell": {"a": 4.732, "c": 5.932}, "sites": [["Hf", "1a", 0, 0, 0], ["Hf", "1b", 0, 0, 0.5], ["Ti", "2d", "1/3", "2/3", 0.2307], ["Nb", "2d", "1/3", "2/3", 0.7206]], "relaxed_in": "r²SCAN", "before_relaxation": {"source": "a calculated one from the Alexandria database", "space_group": "P-3m1", "cell": {"a": 4.731, "c": 5.955}, "sites": [["Hf", "1a", 0, 0, 0], ["Hf", "1b", 0, 0, 0.5], ["Ti", "2d", "1/3", "2/3", 0.2263], ["Nb", "2d", "1/3", "2/3", 0.718]]}}, "values": {"formation_energy_eV_per_atom": 0.059, "energy_above_hull_meV_per_atom": 68, "cohesive_energy_eV_per_atom": 5.77, "band_gap_eV": 0.0, "states_at_fermi_level_per_eV_per_atom": 0.98, "unenhanced_sommerfeld_coefficient_mJ_per_K2_per_mol_of_atoms": 2.3, "density_g_per_cm3": 9.22, "volume_Å3_per_atom": 19.18, "magnetic_order": "none", "formation_energy_with_spin_orbit_eV_per_atom": 0.055, "band_gap_with_spin_orbit_eV": 0.0, "states_at_fermi_level_with_spin_orbit_per_eV_per_atom": 0.98, "dimensions_of_bonding": 3, "is_polar": false, "nearest_neighbours_Å": {"Ti–Nb": 2.75, "Hf–Hf": 2.97}, "neighbours": {"Hf1": "2 Hf at 2.97 Å, 6 Ti at 3.06 Å and 6 Nb at 3.20 Å", "Hf2": "2 Hf at 2.97 Å, 6 Nb at 3.03 Å and 6 Ti at 3.17 Å", "Ti": "5 Nb (3 at 2.75, 1 at 2.91 and 1 at 3.03 Å) and 6 Hf (3 at 3.06 and 3 at 3.17 Å)", "Nb": "5 Ti (3 at 2.75, 1 at 2.91 and 1 at 3.03 Å) and 6 Hf (3 at 3.03 and 3 at 3.20 Å)"}, "shortest_distances_of_other_pairs_Å": {"Nb–Nb": 3.78, "Ti–Ti": 3.87}, "lowest_mixture_of_other_formulas": [{"formula": "HfTi2", "space_group": "P6/mmm", "share_of_atoms": 0.5, "formation_energy_eV_per_atom": -0.017, "structure_is_from": "OQMD"}, {"formula": "Nb", "share_of_atoms": 0.333}, {"formula": "Hf", "share_of_atoms": 0.167}], "energy_above_that_mixture_meV_per_atom": 68}, "notes_on_the_results": {"notes": ["No lower state came from starting with parallel or opposed spins."]}, "run_times": {"relaxation_and_ground_state": ["The learned potential PET-MAD, first guess at the structure, which DFT may not use (6 atoms): 9 s on 4 vCPUs (AMD EPYC).", "r²SCAN single point, 19 runs: from 7 s (6 atoms, 486 k-points, light settings) to 42 s (12 atoms, 243 k-points, spin-polarised, light settings) on 4 vCPUs (Intel Xeon), summing to 6.2 min.", "r²SCAN single point, 2 runs (12 atoms, 288 k-points, spin-polarised, light settings): 17 to 27 s each on 16 vCPUs.", "r²SCAN relaxation (6 atoms, 448 k-points, 6 steps): 20 s on 4 vCPUs (Intel Xeon).", "r²SCAN single point with band energies (6 atoms, 525 k-points, bands at 227 k-points): 17 s on 4 vCPUs (Intel Xeon).", "r²SCAN single point with density of states (6 atoms, 144 k-points, 1,152-point k-mesh for the density of states): 15 s on 4 vCPUs (Intel Xeon).", "r²SCAN+SOC single point with density of states (6 atoms, 144 k-points, 1,152-point k-mesh for the density of states): 16 s on 16 vCPUs (Intel Xeon).", "Together these used 45 vCPU-minutes."]}}